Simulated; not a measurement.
{"formula": "Ba6RhN2Br3", "space_group": "C2/m", "property": "band gap", "method": {"name": "HSE06, without phonons or spin–orbit coupling, but for the values that name the coupling", "program": "dft", "known_error": "In our tests on 13 compounds of Ru, Rh or Os without moments, to which it gave under 2.3 eV, HSE06's gap was always wider than the measured one, by 0.35 eV on average."}, "notes": ["HSE06's band edges were sought on its k-mesh, at points where the ground state's bands lie at or near their edges, and where its own levels pointed to a narrower gap. So a place that symmetry doesn't fix is usually taken from those bands, and is only rough.", "Coordinates of k are in the reciprocal axes of the conventional cell."], "values": {"band_gap_eV": 1.84, "gap_type": "indirect", "valence_top_at": "near k = (0.54, 0, 0.1)", "conduction_bottom_at": "zone-boundary point k = (0, 0, 0.5)", "least_direct_gap_eV": 1.94, "least_direct_gap_at": "zone-boundary point k = (0, 1, 0.5)", "band_gap_with_spin_orbit_eV": 1.83}, "structure": {"cell": {"a": 7.32, "b": 12.689, "c": 8.223, "beta": 107.34}, "sites": [["Ba", "4i", 0.2916, 0, 0.8109], ["Ba", "8j", 0.241, 0.1777, 0.1902], ["Rh", "2a", 0, 0, 0], ["N", "4g", 0, 0.3327, 0], ["Br", "2d", 0, 0.5, 0.5], ["Br", "4h", 0, 0.1621, 0.5]], "relaxed_in": "r²SCAN+rVV10", "starting_structure": "a calculated one from the Alexandria database"}, "ground_state": {"method": "r²SCAN+rVV10", "program": "dft", "energy_above_hull_meV_per_atom": 0, "band_gap_eV": 1.64, "magnetic_order": "none"}, "notes_on_the_results": {"notes": ["The gap with spin–orbit coupling is HSE06's, less the 0.01 eV that the coupling takes from the gap in r²SCAN on this structure."]}, "run_times": {"this_property": ["HSE06 single point with band energies (12 atoms, 30 k-points, bands at 7 k-points): 42 s on 16 vCPUs (Intel Xeon).", "r²SCAN single point, 2 runs (12 atoms): 9 s (30 k-points) and 12 s (108 k-points) on 4 vCPUs (AMD EPYC).", "r²SCAN single point with band energies, 2 runs (12 atoms, 30 k-points): 10 s (bands at 73 k-points) and 12 s (bands at 77 k-points) on 16 vCPUs.", "r²SCAN single point with band energies (12 atoms, 30 k-points, bands at 27 k-points): 16 s on 4 vCPUs (AMD EPYC).", "r²SCAN+SOC single point with band energies (12 atoms, 30 k-points, with a search for the band edges over many further k-points): 29 s on 16 vCPUs (AMD EPYC).", "Together these used 27 vCPU-minutes.", "Of these, the runs added for a study of the band edges with spin–orbit coupling (methods run: r²SCAN, r²SCAN+SOC) used 16 vCPU-minutes.", "A calculation may also rest on runs that weren't added for it."]}}